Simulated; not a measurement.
{"material": "amorphous Zn₀.₉Ga₀.₁O₁.₀₅ on 4H-SiC", "family": "amorphous insulators on GaN and silicon carbide", "design": {"channel": "4H-SiC", "host": "Zn", "guest": "Ga", "share": 0.1, "nitrogen": 0}, "what": "one cell of amorphous Zn₀.₉Ga₀.₁O₁.₀₅", "formula": "Ga6Zn58O67", "method": "Quenched from the melt with the learned potential PET-MAD, which also gave the vibrations, and relaxed with its cell in r²SCAN (our DFT code). The gap with vibrations is from one snapshot, so its difference from the gap at rest is noisy. A gap is at Γ. It passes over one filled level for every 20 anions, and up to as many empty ones that are spread over fewer than ten atoms. The optical permittivity is from r²SCAN in VASP.", "check_against_measurements": {"summary": "Barriers for holes were compared with 18 photoemission values from three groups, mostly of simple oxides on GaN. A change of insulator within one group's values was 0.63 eV off, against 1.03 eV for predicting no change, but among the metal oxides alone it was hardly better than predicting no change. Barriers for electrons failed the same check (1.6 eV off, no better than no change), and oxynitrides, the interface's own dipole and the other properties are unchecked.", "properties": {"barrier for holes": {"bar": "missed, with an error in a change of 0.63 eV, where 0.5 was allowed and predicting no change gives 1.03", "least_change_taken_as_resolved": "0.65 eV"}}, "failed": {"barrier for electrons": "an error in a change of 1.63 eV, against a bar of 0.50 and 1.60 for predicting no change"}}, "known_limit": "Against 12 measured cases on GaN and SiC, ten of this method's conduction edges were within about 0.8 eV, as often high as low. MgO's was about 3 eV too low, and that of an oxide of Al and Ti 1.5 eV too high. So a change in the barrier for electrons between insulators was no better than predicting none.", "caveats": ["By our own rule, a cell is partly crystallised if its cations' strongest Bragg peak is over half a perfect crystal's. Glassy ones have 0.15 to 0.4 of it, and some lie between.", "The hybrid's gaps of these glasses can miss those of real films by about 2 eV either way. Silica's is 9.9 eV against a measured 8.9 (Afanas'ev and Stesmans, 2000), and MgO's barriers on GaN are 2.3 eV for holes and 0.1 for electrons, against a measured 1.2 and 2.8 (Supardan and colleagues, 2019)."], "quench_ps": 15.3, "partly_crystallised": false, "density_g_cm3": 5.3, "optical_permittivity_zz": 4.168, "gap_ev": {"r2scan": 1.372, "hse06": 2.595, "dielectric_dependent_pbe0": 3.219, "dielectric_dependent_pbe0_with_vibrations": 3.09}, "cations": {"Ga": {"anions_around": 4.167, "median_bond_angstrom": 1.846}, "Zn": {"anions_around": 3.948, "median_bond_angstrom": 1.981}}, "largest_force_left_ev_angstrom": 0.018, "structure_from_learned_potential": {"lattice_angstrom": [[11.861, 0.0, 0.0], [0.0, 11.861, 0.0], [0.0, 0.0, 11.861]], "sites_fractional": [["Zn", 0.3622, 0.6089, 0.0181], ["O", 0.1111, 0.8613, 0.5968], ["O", 0.7117, 0.905, 0.7325], ["Zn", 0.8707, 0.8671, 0.6929], ["Zn", 0.5272, 0.6162, 0.1791], ["Zn", 0.2437, 0.0903, 0.8637], ["O", 0.5447, 0.0348, 0.6407], ["O", 0.7239, 0.3903, 0.7391], ["Zn", 0.0026, 0.9767, 0.3198], ["O", 0.5816, 0.0714, 0.9585], ["Ga", 0.7981, 0.9867, 0.1559], ["Zn", 0.158, 0.7394, 0.6908], ["O", 0.8775, 0.7181, 0.0885], ["Ga", 0.6792, 0.2535, 0.1824], ["Zn", 0.0379, 0.6719, 0.3619], ["O", 0.5358, 0.8151, 0.8774], ["Zn", 0.3676, 0.8525, 0.8699], ["Zn", 0.0051, 0.4199, 0.4887], ["O", 0.3542, 0.0986, 0.3167], ["Zn", 0.6576, 0.481, 0.3345], ["Zn", 0.6378, 0.8, 0.278], ["Zn", 0.8375, 0.8461, 0.4315], ["O", 0.8926, 0.1951, 0.9662], ["Zn", 0.9742, 0.6372, 0.8423], ["O", 0.2489, 0.4717, 0.3564], ["O", 0.9395, 0.8037, 0.8377], ["Zn", 0.1765, 0.7638, 0.9908], ["O", 0.5783, 0.7345, 0.6316], ["O", 0.3595, 0.0008, 0.0982], ["O", 0.335, 0.9602, 0.5191], ["O", 0.7603, 0.9296, 0.0197], ["O", 0.1983, 0.8165, 0.8327], ["O", 0.7586, 0.9901, 0.5116], ["O", 0.9374, 0.1047, 0.399], ["O", 0.7457, 0.3472, 0.291], ["Zn", 0.1174, 0.4616, 0.9323], ["O", 0.2652, 0.6176, 0.641], ["Zn", 0.5511, 0.5925, 0.5714], ["Zn", 0.9003, 0.3892, 0.7547], ["Zn", 0.1127, 0.0024, 0.663], ["Zn", 0.2048, 0.2505, 0.0845], ["O", 0.7282, 0.6843, 0.8603], ["Ga", 0.403, 0.8577, 0.1334], ["Zn", 0.2071, 0.4972, 0.1984], ["O", 0.1929, 0.7117, 0.4048], ["O", 0.1606, 0.9762, 0.3461], ["O", 0.0935, 0.625, 0.9597], ["O", 0.5557, 0.8554, 0.4167], ["O", 0.7673, 0.2371, 0.532], ["Zn", 0.2432, 0.3381, 0.4439], ["O", 0.3557, 0.8243, 0.2774], ["Zn", 0.8354, 0.2372, 0.3769], ["Zn", 0.0658, 0.1973, 0.3255], ["O", 0.5354, 0.4461, 0.2247], ["Zn", 0.6033, 0.0248, 0.798], ["Zn", 0.9021, 0.4556, 0.2804], ["O", 0.4145, 0.3188, 0.4125], ["O", 0.7549, 0.1239, 0.221], ["Zn", 0.9077, 0.62, 0.5726], ["O", 0.9759, 0.331, 0.3536], ["O", 0.0328, 0.6187, 0.6918], ["Zn", 0.1199, 0.2426, 0.6372], ["O", 0.9485, 0.0166, 0.692], ["O", 0.7311, 0.1415, 0.7775], ["Zn", 0.4473, 0.127, 0.0346], ["O", 0.2053, 0.4084, 0.063], ["O", 0.6232, 0.567, 0.0523], ["O", 0.9643, 0.8157, 0.3325], ["Zn", 0.2384, 0.0207, 0.2068], ["Zn", 0.4077, 0.4759, 0.3149], ["O", 0.0944, 0.0482, 0.9178], ["O", 0.6698, 0.6375, 0.2728], ["Zn", 0.3392, 0.3515, 0.9052], ["Zn", 0.0585, 0.9054, 0.867], ["O", 0.9396, 0.5567, 0.4097], ["Zn", 0.6995, 0.0452, 0.3664], ["O", 0.0963, 0.6127, 0.2135], ["Zn", 0.5777, 0.6508, 0.9253], ["Zn", 0.7623, 0.6074, 0.1309], ["Zn", 0.492, 0.3802, 0.5328], ["Zn", 0.2196, 0.7354, 0.2367], ["Zn", 0.9013, 0.1432, 0.7997], ["Zn", 0.9837, 0.8188, 0.1634], ["O", 0.435, 0.5846, 0.883], ["O", 0.6397, 0.4595, 0.499], ["O", 0.5649, 0.1202, 0.4068], ["O", 0.5249, 0.2187, 0.1727], ["Zn", 0.2503, 0.0799, 0.4457], ["O", 0.8843, 0.4569, 0.599], ["O", 0.3759, 0.0038, 0.8209], ["O", 0.7553, 0.9084, 0.2868], ["Ga", 0.7477, 0.3831, 0.5863], ["Zn", 0.2005, 0.8624, 0.4624], ["O", 0.7067, 0.3112, 0.0397], ["Zn", 0.5798, 0.3974, 0.7969], ["Zn", 0.4575, 0.9882, 0.4094], ["Zn", 0.6765, 0.1264, 0.6118], ["O", 0.5531, 0.8142, 0.1333], ["Zn", 0.6006, 0.9091, 0.0014], ["Zn", 0.8959, 0.0843, 0.5544], ["O", 0.9746, 0.2536, 0.7047], ["Zn", 0.146, 0.5016, 0.6902], ["O", 0.9529, 0.4566, 0.8922], ["O", 0.3425, 0.7735, 0.0148], ["O", 0.843, 0.764, 0.5686], ["O", 0.2355, 0.4381, 0.8165], ["O", 0.3093, 0.2037, 0.9701], ["O", 0.214, 0.1203, 0.6932], ["O", 0.8805, 0.4822, 0.1245], ["O", 0.1583, 0.205, 0.4634], ["Zn", 0.8187, 0.7925, 0.9513], ["Ga", 0.6442, 0.7723, 0.7646], ["Ga", 0.4683, 0.2018, 0.3167], ["O", 0.4395, 0.5945, 0.442], ["Zn", 0.6258, 0.8926, 0.5711], ["O", 0.3559, 0.5965, 0.176], ["O", 0.9522, 0.9881, 0.1557], ["Zn", 0.44, 0.7442, 0.3885], ["Zn", 0.7145, 0.1765, 0.9383], ["O", 0.145, 0.3962, 0.5704], ["O", 0.4836, 0.4594, 0.6694], ["O", 0.1219, 0.1538, 0.1749], ["O", 0.1412, 0.8366, 0.1298], ["Zn", 0.3784, 0.02, 0.6629], ["Zn", 0.995, 0.5963, 0.0873], ["O", 0.4979, 0.3524, 0.9223], ["Zn", 0.2704, 0.5912, 0.4802], ["Zn", 0.5656, 0.4096, 0.0579], ["Zn", 0.0075, 0.1009, 0.0468], ["Zn", 0.3627, 0.5449, 0.748], ["Zn", 0.8689, 0.3607, 0.0062]]}, "structure_after_r2scan": {"lattice_angstrom": [[11.976, -0.137, -0.266], [-0.137, 11.981, -0.705], [-0.266, -0.705, 11.583]], "sites_fractional": [["Zn", 0.3495, 0.5654, 0.976], ["O", 0.11, 0.8642, 0.6128], ["O", 0.6892, 0.8989, 0.7208], ["Zn", 0.8531, 0.872, 0.6954], ["Zn", 0.5311, 0.5591, 0.1618], ["Zn", 0.2307, 0.1057, 0.8671], ["O", 0.5495, 0.0633, 0.6496], ["O", 0.6234, 0.3428, 0.6571], ["Zn", 0.0083, 0.9716, 0.3537], ["O", 0.5869, 0.074, 0.9587], ["Ga", 0.7973, 0.0034, 0.1733], ["Zn", 0.1542, 0.7422, 0.6905], ["O", 0.876, 0.7203, 0.0828], ["Ga", 0.6574, 0.2808, 0.1987], ["Zn", 0.052, 0.6815, 0.3717], ["O", 0.5078, 0.8294, 0.8778], ["Zn", 0.3509, 0.8816, 0.8872], ["Zn", 0.0198, 0.4283, 0.4989], ["O", 0.3452, 0.0686, 0.2901], ["Zn", 0.678, 0.5027, 0.3347], ["Zn", 0.64, 0.8004, 0.2673], ["Zn", 0.837, 0.8484, 0.4369], ["O", 0.9008, 0.1878, 0.9918], ["Zn", 0.9849, 0.6648, 0.8379], ["O", 0.2568, 0.4614, 0.3525], ["O", 0.9295, 0.8142, 0.8423], ["Zn", 0.1778, 0.7508, 0.9959], ["O", 0.5223, 0.7118, 0.6491], ["O", 0.3652, 0.963, 0.0602], ["O", 0.3469, 0.9719, 0.5214], ["O", 0.7586, 0.9484, 0.0225], ["O", 0.194, 0.821, 0.8489], ["O", 0.7717, 0.9884, 0.514], ["O", 0.9567, 0.1109, 0.4196], ["O", 0.7646, 0.3641, 0.3071], ["Zn", 0.1006, 0.4518, 0.9425], ["O", 0.2649, 0.6309, 0.6435], ["Zn", 0.5456, 0.5827, 0.5477], ["Zn", 0.9299, 0.3802, 0.7357], ["Zn", 0.094, 0.0133, 0.6759], ["Zn", 0.1922, 0.2615, 0.1032], ["O", 0.7018, 0.7085, 0.8647], ["Ga", 0.4095, 0.8305, 0.1175], ["Zn", 0.2163, 0.5186, 0.2014], ["O", 0.2139, 0.7189, 0.4185], ["O", 0.164, 0.9422, 0.3578], ["O", 0.0777, 0.6203, 0.9594], ["O", 0.5612, 0.8482, 0.4184], ["O", 0.7661, 0.2275, 0.5176], ["Zn", 0.257, 0.3463, 0.4532], ["O", 0.3715, 0.8226, 0.2687], ["Zn", 0.8494, 0.231, 0.3656], ["Zn", 0.0736, 0.1916, 0.333], ["O", 0.5601, 0.4158, 0.2306], ["Zn", 0.6182, 0.0362, 0.7985], ["Zn", 0.9125, 0.4457, 0.2852], ["O", 0.4173, 0.3047, 0.3968], ["O", 0.7487, 0.1433, 0.2403], ["Zn", 0.9137, 0.6224, 0.5761], ["O", 0.9879, 0.3266, 0.3554], ["O", 0.0428, 0.611, 0.6934], ["Zn", 0.125, 0.2378, 0.6231], ["O", 0.9385, 0.0127, 0.7053], ["O", 0.7475, 0.1546, 0.7965], ["Zn", 0.4404, 0.1148, 0.0165], ["O", 0.1403, 0.4035, 0.0911], ["O", 0.6334, 0.5489, 0.033], ["O", 0.9605, 0.8109, 0.3366], ["Zn", 0.2318, 0.0048, 0.168], ["Zn", 0.4167, 0.4422, 0.3025], ["O", 0.0879, 0.061, 0.9218], ["O", 0.6658, 0.639, 0.26], ["Zn", 0.3366, 0.3393, 0.9134], ["Zn", 0.0596, 0.9096, 0.8721], ["O", 0.9691, 0.5582, 0.4219], ["Zn", 0.6988, 0.0585, 0.3857], ["O", 0.1155, 0.6442, 0.2132], ["Zn", 0.5728, 0.675, 0.9556], ["Zn", 0.7674, 0.6075, 0.1257], ["Zn", 0.5122, 0.3544, 0.5272], ["Zn", 0.2054, 0.7916, 0.2629], ["Zn", 0.9168, 0.1455, 0.82], ["Zn", 0.9813, 0.8316, 0.1653], ["O", 0.4638, 0.5736, 0.8597], ["O", 0.649, 0.4745, 0.4898], ["O", 0.5491, 0.0991, 0.4005], ["O", 0.522, 0.1945, 0.1683], ["Zn", 0.2579, 0.0704, 0.4297], ["O", 0.8759, 0.4519, 0.6053], ["O", 0.3676, 0.0281, 0.8327], ["O", 0.7498, 0.9181, 0.2849], ["Ga", 0.7414, 0.3791, 0.56], ["Zn", 0.2186, 0.8676, 0.5001], ["O", 0.7118, 0.3053, 0.0532], ["Zn", 0.5064, 0.428, 0.7622], ["Zn", 0.4489, 0.9645, 0.3879], ["Zn", 0.6632, 0.1855, 0.6553], ["O", 0.5615, 0.8037, 0.1102], ["Zn", 0.5972, 0.922, 0.004], ["Zn", 0.8861, 0.1102, 0.5745], ["O", 0.9749, 0.2306, 0.6874], ["Zn", 0.1859, 0.5112, 0.7141], ["O", 0.9465, 0.4168, 0.8946], ["O", 0.3346, 0.7253, 0.0138], ["O", 0.8381, 0.7563, 0.5643], ["O", 0.2431, 0.4567, 0.8629], ["O", 0.3054, 0.2139, 0.9945], ["O", 0.2075, 0.1278, 0.6992], ["O", 0.8864, 0.4918, 0.1352], ["O", 0.1853, 0.205, 0.463], ["Zn", 0.8134, 0.8026, 0.9576], ["Ga", 0.6121, 0.7804, 0.7669], ["Ga", 0.4599, 0.1735, 0.3043], ["O", 0.4438, 0.5898, 0.4117], ["Zn", 0.6272, 0.9305, 0.5641], ["O", 0.3723, 0.5264, 0.1364], ["O", 0.9504, 0.9955, 0.1756], ["Zn", 0.4465, 0.7338, 0.3744], ["Zn", 0.7348, 0.1528, 0.9695], ["O", 0.1503, 0.3949, 0.5892], ["O", 0.4368, 0.472, 0.6214], ["O", 0.136, 0.145, 0.1817], ["O", 0.1386, 0.8616, 0.1225], ["Zn", 0.3867, 0.0414, 0.6745], ["Zn", 0.9959, 0.6027, 0.0976], ["O", 0.4889, 0.3324, 0.8794], ["Zn", 0.2858, 0.5918, 0.4753], ["Zn", 0.6011, 0.3926, 0.9865], ["Zn", 0.0082, 0.0951, 0.0669], ["Zn", 0.4063, 0.629, 0.7223], ["Zn", 0.8752, 0.3529, 0.0215]]}, "run_times": ["r²SCAN and HSE06 on the channel's crystal in our DFT code (8 atoms): 8 s on 16 vCPUs (Intel Xeon).", "melt, quench and vibrations of the glass with PET-MAD, 6 runs (131 atoms): 1,532 to 5,170 s each on 4 vCPUs (AMD EPYC, Intel Xeon).", "r²SCAN relaxation of the glass in our DFT code, 6 runs (131 atoms): 187 to 1,003 s each on 16 vCPUs (AMD EPYC, Intel Xeon).", "levels of the glass in our DFT code, once with HSE06 and twice with dielectric-dependent PBE0, 6 runs (131 atoms): 828 to 1,138 s each on 16 vCPUs (Intel Xeon).", "melt and quench of the insulator on the channel with PET-MAD, 10 runs (309 atoms): 700 to 1,623 s each on 16 vCPUs (AMD EPYC, Intel Xeon).", "r²SCAN relaxation of the stack in our DFT code, 10 runs (405 atoms): 390 to 910 s each on 16 vCPUs (AMD EPYC, Intel Xeon)."]}